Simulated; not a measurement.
{"subject": "A step of wet etching: the Ge–F bond of Ge(OH)₃–F, attacked in water by H₃PO₄, with 3 further water molecules", "context": "The molecule can be a dissolved product of etching. The etchant is met in hot phosphoric acid. Clusters and etchants are crossed systematically, so this needn't be a workable etch, and one step's rate isn't a film's etch rate.", "cluster_smiles": "[OH][Ge:1]([OH])([OH])[F:2]", "etchant_smiles": "[OH:3]P(O)(O)=O", "numbered_atoms": "1 is the centre, 2 leaves it, and 3 or an atom like it attacks. Protons on N, O, S and halogens are free to move, so the names are of the starting forms.", "total_charge": 0, "method": {"search": "A learned potential (OrbMol-v2), with a correction for the solvent that we fitted to DFT, searched at random for the complexes, intermediates and saddles, with protons passing directly or by way of the other molecules. It kept only paths on which the named etchant breaks the named bond, though a water may bind the centre too, and which leave the cluster's other bonds whole. So an attack by another of the molecules, on another bond or on a capping group may be faster. Most of that search ran on a quicker network that we taught to copy the potential, which then refined the lowest. All structures are closed shells, so no path by way of radicals, or of the solid's own electrons and holes, was searched.", "structures_and_vibrations": "B3LYP-D4 in PySCF, in a C-PCM continuum of water with SMD's radii (but at least 2 Å for metals), then converged the lowest candidates, followed each saddle downhill to both its ends by relaxations in short steps, and gave the vibrations, by differences of its forces. Its basis is def2-SVP on H to F, and def2-TZVP on heavier atoms without the main groups' f functions, with diffuse functions on N, chalcogens and halogens. Every structure, vibration and energy here is from DFT or beyond. ", "energies": "Final energies are single points by PySCF, in the def2-TZVPD basis with density fitting, in SMD's continuum of water at 25 °C, with SMD18's radii for Br and I and at least 2 Å for each metal. Elements past Kr have def2's scalar-relativistic core potentials, and there is no other relativity, no spin–orbit coupling and no counterpoise correction. The second continuum is C-PCM, with 1.2 times the van der Waals radii (1.32 Å for H, and at least 2.4 Å for metals) and no surface tensions. The values in a vacuum are on the same structures. There most ions with two or more negative charges don't bind their last electrons, which only the basis holds in. CCSD(T) is a composite estimate of its basis limit in a vacuum, with ωB97M-V's solvation energy added: Hartree–Fock in quadruple zeta, MP2's correlation extrapolated from triple and quadruple zeta (both by PySCF), and Psi4's DLPNO-CCSD(T) less its local MP2 in triple zeta, with its normal cut-offs, but for a tight one on pairs and looser ones on triples. The bases are jun-cc-pV(n+d)Z for H, B to F and Al to Cl, cc-pwCVnZ for the d block, and aug-cc-pwCVnZ less its highest diffuse shell for the heavier p block, with core potentials from Cu on. The d block's outer cores and the heavier p block's d shells are correlated, and other cores are frozen. On 14 small reactions of ours, the local approximation was 0.014 eV (0.6% of their mean size) from canonical CCSD(T) on average, and at most 0.04 eV (3%), and bound every complex a little too weakly.", "charges_and_bond_orders": "Charges, Wiberg's bond orders (both in intrinsic atomic orbitals) and frontier levels are ωB97M-V's in SMD. Atoms are numbered by their lines in that point's own structure, and angles are in degrees.", "free_energies": "A free energy adds to each method's energy the zero-point and thermal terms of a rigid rotor and harmonic oscillator, with Grimme's free-rotor entropy for soft modes, at 1 mol/L. Each state is the lowest arrangement that was found for it, with no symmetry number or entropy of conformers, so values are for one bond. Changes of conformer and of hydrogen bonds, the moves of protons away from an intermediate's centre or within the reactants' and products' complexes, and a metal's uptake of water are all taken to be fast.", "barriers_and_rates": "The barrier is the largest rise in free energy along the path, from the separate reactants, their complex, or any intermediate that is reached before that rise's top. B3LYP-D4, with estimated thermal terms, judges which minima off the path are so reached. But where such a minimum seemed deep enough to raise the barrier, and its way in lay within about 30 kJ/mol of that top, ωB97M-V at 25 °C settles it for all methods. Every method's barrier is along the path that is lowest by ωB97M-V, which needn't be its own lowest. Rates are Eyring's, with no tunnelling or recrossing. The continuum is that of pure water at 25 °C at every temperature, which is a rough stand-in for a hot or concentrated bath, and its own entropy is counted in the energy. Bringing molecules together costs a gas's entropy here, so a barrier from the separate reactants probably grows too fast with temperature, by roughly 15 kJ/mol in 100 K, and these rates give no reliable activation energy."}, "known_errors": "These calculations missed their check against measurements, in every method. On 31 measured rates of molecules in water, ωB97M-V's barriers are 13 kJ/mol (17%) off on average, which is over a hundredfold in rate. It orders 49 of 53 clearly different pairs of molecules' rates rightly, but its differences are about as far off as the measured ones are large. Against 19 etch rates of Si, Ge and their compounds, each taken as one site's barrier, it's 27 kJ/mol (30%) off, and orders only 16 of 21 clear pairs rightly, so it doesn't predict selectivities. Its 22 activation energies are 30 kJ/mol (51%) too low on average. No molecule tested an oxidation, fluoride's attack on Si, or any bond of Si or Ge but Si–O, and nothing tested HfO₂, ZrO₂, a low-k film or any III–V compound but AlN. In our own tests, three new searches in place of the one, with an earlier and less thorough way of following them up, moved 102 barriers by 4 kJ/mol (6%) on average, 13 of them by over 10, and by at most 26. Converging and vibrating the structures again in a triple-zeta basis on every atom moved 21 smaller cases' barriers by 1.2 kJ/mol (1.4%) on average, and by at most 4. The forces leave out the grid's response. Adding it, on a finer grid, moved 34 structures' free energies by 0.3 kJ/mol on average (0.4% of a typical barrier), and by at most 3.", "separate_reactants": {"about": "The zero of every level is the cluster alone at 1 mol/L, and the etchant together with its waters at 1 mol/L, each in the continuum.", "cluster": {"centre": "Ge2", "centre's_charge": 1.87, "centre's_neighbours": [{"atoms": "Ge2–F5", "group": "F, which leaves", "length_ang": 1.766, "bond_order": 0.61, "charge": -0.58, "hydrogen_bonds_accepted": 0}, {"atoms": "Ge2–O1", "group": "OH", "length_ang": 1.754, "bond_order": 0.82, "charge": -0.86, "hydrogen_bonds_accepted": 0, "angle_from_the_leaving_atom": 110}, {"atoms": "Ge2–O3", "group": "OH", "length_ang": 1.759, "bond_order": 0.81, "charge": -0.86, "hydrogen_bonds_accepted": 0, "angle_from_the_leaving_atom": 108}, {"atoms": "Ge2–O4", "group": "OH", "length_ang": 1.763, "bond_order": 0.8, "charge": -0.86, "hydrogen_bonds_accepted": 0, "angle_from_the_leaving_atom": 107}], "highest_filled_eV": -11.936, "lowest_empty_eV": 0.411}, "etchant_with_its_waters": {"molecules": "H₃PO₄ + 3 H₂O", "highest_filled_eV": -11.023, "imaginary_modes_counted_as_real_per_cm": ["14i"]}}, "mechanism": "associative: the centre takes a new group, and the bond breaks afterwards", "lowest_path_found": [{"point": "the reactants' complex", "molecules": "GeH₃O₃F + H₃PO₄ + 3 H₂O", "free_energy_at_25_C_kJ_per_mol": {"ωB97M-V": 16.9, "PBE0-D3(BJ)": 8.6, "r²SCAN-D4": 5.9, "LC-ωPBE-D3(BJ)": 18.5, "ωB97M-V in C-PCM": 8.2}, "energy_without_thermal_terms_by_ωB97M-V_kJ_per_mol": -55.3, "centre": "Ge2", "centre's_charge": 1.84, "centre's_neighbours": [{"atoms": "Ge2–F5", "group": "F, which leaves", "length_ang": 1.755, "bond_order": 0.64, "charge": -0.57, "hydrogen_bonds_accepted": 0}, {"atoms": "Ge2–O1", "group": "OH", "length_ang": 1.757, "bond_order": 0.82, "charge": -0.88, "hydrogen_bonds_accepted": 0, "angle_from_the_leaving_atom": 105}, {"atoms": "Ge2–O3", "group": "OH", "length_ang": 1.758, "bond_order": 0.81, "charge": -0.88, "hydrogen_bonds_accepted": 0, "angle_from_the_leaving_atom": 105}, {"atoms": "Ge2–O4", "group": "OH", "length_ang": 1.774, "bond_order": 0.75, "charge": -0.84, "hydrogen_bonds_accepted": 1, "angle_from_the_leaving_atom": 107}]}, {"point": "saddle 1", "what": "Between the two ends of its descents, Ge2–O8 forms, H18 moves from O8 to O12 and H22 moves from O12 to O13.", "unstable_mode_per_cm": "76i", "that_mode_mostly_changes": ["Ge2–O8", "O12–H18", "O8–H18"], "free_energy_at_25_C_kJ_per_mol": {"ωB97M-V": 31.2, "PBE0-D3(BJ)": 27.4, "r²SCAN-D4": 20.0, "LC-ωPBE-D3(BJ)": 33.0, "ωB97M-V in C-PCM": 26.3}, "energy_without_thermal_terms_by_ωB97M-V_kJ_per_mol": -33.9, "centre": "Ge2", "centre's_charge": 1.82, "centre's_neighbours": [{"atoms": "Ge2–F5", "group": "F, which leaves", "length_ang": 1.788, "bond_order": 0.58, "charge": -0.6, "hydrogen_bonds_accepted": 0}, {"atoms": "Ge2–O1", "group": "OH", "length_ang": 1.785, "bond_order": 0.73, "charge": -0.82, "hydrogen_bonds_accepted": 1, "angle_from_the_leaving_atom": 99}, {"atoms": "Ge2–O3", "group": "OH", "length_ang": 1.766, "bond_order": 0.8, "charge": -0.85, "hydrogen_bonds_accepted": 0, "angle_from_the_leaving_atom": 96}, {"atoms": "Ge2–O4", "group": "OH", "length_ang": 1.78, "bond_order": 0.75, "charge": -0.83, "hydrogen_bonds_accepted": 1, "angle_from_the_leaving_atom": 100}, {"atoms": "Ge2–O8", "group": "OH(P)", "length_ang": 2.316, "bond_order": 0.21, "charge": -0.86, "hydrogen_bonds_accepted": 0, "angle_from_the_leaving_atom": 178}], "other_changing_bonds": [{"atoms": "O8–H18", "length_ang": 1.093, "bond_order": 0.54}, {"atoms": "O12–H18", "length_ang": 1.367, "bond_order": 0.29}]}, {"point": "intermediate 1", "what": "an adduct", "molecules": "GeH₆PO₇F + 3 H₂O", "free_energy_at_25_C_kJ_per_mol": {"ωB97M-V": -4.9, "PBE0-D3(BJ)": -9.1, "r²SCAN-D4": -17.7, "LC-ωPBE-D3(BJ)": -4.7, "ωB97M-V in C-PCM": -23.5}, "energy_without_thermal_terms_by_ωB97M-V_kJ_per_mol": -72.3, "centre": "Ge2", "centre's_charge": 1.79, "centre's_neighbours": [{"atoms": "Ge2–F5", "group": "F, which leaves", "length_ang": 1.843, "bond_order": 0.51, "charge": -0.64, "hydrogen_bonds_accepted": 0}, {"atoms": "Ge2–O1", "group": "OH", "length_ang": 1.805, "bond_order": 0.69, "charge": -0.83, "hydrogen_bonds_accepted": 1, "angle_from_the_leaving_atom": 92}, {"atoms": "Ge2–O3", "group": "OH", "length_ang": 1.793, "bond_order": 0.72, "charge": -0.84, "hydrogen_bonds_accepted": 1, "angle_from_the_leaving_atom": 93}, {"atoms": "Ge2–O4", "group": "OH", "length_ang": 1.797, "bond_order": 0.72, "charge": -0.83, "hydrogen_bonds_accepted": 1, "angle_from_the_leaving_atom": 92}, {"atoms": "Ge2–O6", "group": "O(P)", "length_ang": 1.943, "bond_order": 0.46, "charge": -0.96, "hydrogen_bonds_accepted": 0, "angle_from_the_leaving_atom": 179}]}, {"point": "saddle 2", "what": "Between the two ends of its descents, Ge2–F5 breaks and H18 moves from O8 to F5.", "unstable_mode_per_cm": "142i", "that_mode_mostly_changes": ["Ge2–F5", "F5–H18"], "free_energy_at_25_C_kJ_per_mol": {"ωB97M-V": 40.7, "PBE0-D3(BJ)": 31.7, "r²SCAN-D4": 25.6, "LC-ωPBE-D3(BJ)": 38.4, "ωB97M-V in C-PCM": 32.1}, "energy_without_thermal_terms_by_ωB97M-V_kJ_per_mol": -26.9, "centre": "Ge2", "centre's_charge": 1.79, "centre's_neighbours": [{"atoms": "Ge2–F5", "group": "F, which leaves", "length_ang": 2.468, "bond_order": 0.14, "charge": -0.64, "hydrogen_bonds_accepted": 1}, {"atoms": "Ge2–O1", "group": "OH", "length_ang": 1.777, "bond_order": 0.76, "charge": -0.83, "hydrogen_bonds_accepted": 1, "angle_from_the_leaving_atom": 76}, {"atoms": "Ge2–O3", "group": "OH", "length_ang": 1.784, "bond_order": 0.73, "charge": -0.84, "hydrogen_bonds_accepted": 1, "angle_from_the_leaving_atom": 180}, {"atoms": "Ge2–O4", "group": "OH", "length_ang": 1.766, "bond_order": 0.81, "charge": -0.85, "hydrogen_bonds_accepted": 0, "angle_from_the_leaving_atom": 76}, {"atoms": "Ge2–O10", "group": "O(P)", "length_ang": 1.796, "bond_order": 0.65, "charge": -0.94, "hydrogen_bonds_accepted": 0, "angle_from_the_leaving_atom": 84}], "other_changing_bonds": [{"atoms": "F5–H18", "length_ang": 1.242, "bond_order": 0.31}, {"atoms": "O8–H18", "length_ang": 1.116, "bond_order": 0.51}]}, {"point": "the products' complex", "molecules": "GeH₅PO₇ + F⁻ + H₃O⁺ + 2 H₂O", "free_energy_at_25_C_kJ_per_mol": {"ωB97M-V": 31.6, "PBE0-D3(BJ)": 18.9, "r²SCAN-D4": 15.6, "LC-ωPBE-D3(BJ)": 28.1, "ωB97M-V in C-PCM": 33.6}, "energy_without_thermal_terms_by_ωB97M-V_kJ_per_mol": -41.5, "centre": "Ge2", "centre's_charge": 1.81, "centre's_neighbours": [{"atoms": "Ge2–F5", "group": "F, which leaves", "length_ang": 3.491, "bond_order": 0, "charge": -0.63, "hydrogen_bonds_accepted": 3}, {"atoms": "Ge2–O1", "group": "OH", "length_ang": 1.772, "bond_order": 0.77, "charge": -0.84, "hydrogen_bonds_accepted": 1}, {"atoms": "Ge2–O3", "group": "OH", "length_ang": 1.758, "bond_order": 0.82, "charge": -0.85, "hydrogen_bonds_accepted": 0}, {"atoms": "Ge2–O4", "group": "OH", "length_ang": 1.756, "bond_order": 0.83, "charge": -0.88, "hydrogen_bonds_accepted": 0}, {"atoms": "Ge2–O6", "group": "O(P)", "length_ang": 1.806, "bond_order": 0.64, "charge": -0.94, "hydrogen_bonds_accepted": 0}]}], "barrier": {"at_25_C_kJ_per_mol": {"ωB97M-V": 45.5, "PBE0-D3(BJ)": 40.8, "r²SCAN-D4": 43.3, "LC-ωPBE-D3(BJ)": 43.0, "ωB97M-V in C-PCM": 57.1}, "range_over_the_methods_kJ_per_mol": 16.3, "that_range_as_percent_of_ωB97M-V's_barrier": 36, "by_ωB97M-V_it_runs": "from intermediate 1 to saddle 2", "its_parts_by_ωB97M-V_kJ_per_mol": {"energy_in_a_vacuum": 72.3, "the_continuum": -27.0, "zero_point_energy": -2.5, "thermal_enthalpy": -1.9, "minus_T_times_entropy": 4.6}, "the_same_rise_by_the_structures'_B3LYP-D4_kJ_per_mol": 35.1}, "rates": [{"celsius": 25, "barrier_by_ωB97M-V_kJ_per_mol": 45.5, "log10_of_the_rate_per_second_with_1_mol_per_L_of_etchant": {"ωB97M-V": 4.8, "PBE0-D3(BJ)": 5.6, "r²SCAN-D4": 5.2, "LC-ωPBE-D3(BJ)": 5.3, "ωB97M-V in C-PCM": 2.8}, "log10_of_the_dilute_rate_constant_from_the_separate_reactants_by_ωB97M-V_L_per_mol_s": 5.7}, {"celsius": 80, "barrier_by_ωB97M-V_kJ_per_mol": 53.2, "log10_of_the_rate_per_second_with_1_mol_per_L_of_etchant": {"ωB97M-V": 5.0, "PBE0-D3(BJ)": 6.3, "r²SCAN-D4": 6.3, "LC-ωPBE-D3(BJ)": 5.3, "ωB97M-V in C-PCM": 4.3}}, {"celsius": 160, "barrier_by_ωB97M-V_kJ_per_mol": 71.5, "log10_of_the_rate_per_second_with_1_mol_per_L_of_etchant": {"ωB97M-V": 4.3, "PBE0-D3(BJ)": 5.4, "r²SCAN-D4": 6.1, "LC-ωPBE-D3(BJ)": 4.6, "ωB97M-V in C-PCM": 5.3}}], "other_minima": [{"point": "intermediate 2", "what": "an adduct", "molecules": "GeH₆PO₇F + 3 H₂O", "free_energy_at_25_C_kJ_per_mol": {"ωB97M-V": 8.6, "PBE0-D3(BJ)": 7.6, "r²SCAN-D4": -1.2, "LC-ωPBE-D3(BJ)": 11.8, "ωB97M-V in C-PCM": 5.4}, "energy_without_thermal_terms_by_ωB97M-V_kJ_per_mol": -65.7, "centre": "Ge2", "centre's_charge": 1.8, "centre's_neighbours": [{"atoms": "Ge2–F5", "group": "F, which leaves", "length_ang": 1.844, "bond_order": 0.5, "charge": -0.59, "hydrogen_bonds_accepted": 1}, {"atoms": "Ge2–O1", "group": "OH₂", "length_ang": 2.005, "bond_order": 0.41, "charge": -0.7, "hydrogen_bonds_accepted": 0, "angle_from_the_leaving_atom": 176}, {"atoms": "Ge2–O3", "group": "OH", "length_ang": 1.777, "bond_order": 0.78, "charge": -0.86, "hydrogen_bonds_accepted": 0, "angle_from_the_leaving_atom": 92}, {"atoms": "Ge2–O4", "group": "OH", "length_ang": 1.776, "bond_order": 0.78, "charge": -0.86, "hydrogen_bonds_accepted": 0, "angle_from_the_leaving_atom": 90}, {"atoms": "Ge2–O6", "group": "O(P)", "length_ang": 1.812, "bond_order": 0.62, "charge": -0.94, "hydrogen_bonds_accepted": 0, "angle_from_the_leaving_atom": 92}]}], "net_reaction": {"about": "That bond's reaction with the neutral reagent, between separate molecules in the continuum with no explicit water, each at 1 mol/L but for water, which is pure. Against eight measured equilibria, ωB97M-V's net reactions are 28 kJ/mol (109%) too favourable for the four in which HF replaces a borate's OH, and 6 (47%) off on average for the rest. Against the NBS tables (Wagman et al., J. Phys. Chem. Ref. Data 11, Suppl. 2, 1982), ωB97M-V in SMD hydrates a lone HF 14 kJ/mol (43%) too weakly, and a water 4 kJ/mol (16%) too strongly, which by itself makes the side with HF too high.", "smiles": "O=P(O)(O)O + [OH][Ge]([OH])([OH])[F] >> F + O=P(O)(O)[O][Ge]([OH])([OH])[OH]", "free_energy_at_25_C_kJ_per_mol": {"ωB97M-V": 28.1, "PBE0-D3(BJ)": 26.3, "r²SCAN-D4": 31.0, "LC-ωPBE-D3(BJ)": 26.9, "CCSD(T)": 24.8, "ωB97M-V in C-PCM": 26.6}, "energy_without_thermal_terms_by_ωB97M-V_kJ_per_mol": 14.7}, "other_saddles_or_held_points": {"about": "These are the structures' own B3LYP-D4 energies, with no thermal terms, above the reactants' complex. None is on the paths above.", "list": [{"between": ["intermediate 2", "intermediate 1"], "is_a_saddle": true, "energy_kJ_per_mol": 13.5, "changing_bonds_ang": ["O–H 1.24", "O–H 1.17"]}, {"between": ["the reactants' complex", "an adduct"], "is_a_saddle": true, "energy_kJ_per_mol": 27.3, "changing_bonds_ang": ["Ge–O 2.69"]}, {"between": ["the products' complex", "intermediate 2"], "is_a_saddle": true, "energy_kJ_per_mol": 35.7, "changing_bonds_ang": ["Ge–F 2.31", "F–H 1.12", "O–H 1.03", "O–H 1.23", "O–H 1.51"]}]}, "starts_in_the_search": 9697, "series": ["Ge(OH)₃ bound to a bridge or a halogen, in which what changes is the group that leaves", "Ge(OH)₃–F with each etchant"], "structures_ang": {"the separate cluster": ["O -1.781 -0.289 -0.417", "Ge -0.062 -0.138 -0.096", "O 0.201 -1.161 1.311", "O 0.400 1.558 0.034", "F 0.855 -0.821 -1.442", "H -2.091 0.292 -1.131", "H 1.116 -1.128 1.640", "H 1.362 1.688 0.101"], "the reactants' complex": ["O -0.185 2.720 0.049", "Ge 0.257 1.825 1.496", "O 1.937 1.325 1.632", "O -0.791 0.427 1.807", "F 0.016 2.963 2.809", "O 0.225 -2.390 -1.063", "P 1.188 -1.953 0.072", "O 2.090 -3.244 0.204", "O 0.405 -1.888 1.436", "O 1.945 -0.694 -0.202", "O 0.822 1.150 -1.918", "O -1.290 -0.599 -1.967", "O -2.887 0.301 0.135", "H 0.168 2.247 -0.753", "H 2.088 0.564 1.012", "H -1.607 0.420 1.233", "H -0.433 -1.654 -1.429", "H 2.822 -3.172 0.842", "H -0.066 -1.012 1.613", "H 1.356 0.508 -1.391", "H 1.392 1.462 -2.637", "H -1.894 -0.283 -1.257", "H -0.635 0.128 -2.094", "H -3.598 -0.300 0.411", "H -3.324 1.150 -0.040"], "saddle 1": ["O -2.516 -0.347 1.092", "Ge -1.499 -1.656 0.430", "O -0.344 -2.499 1.467", "O -1.182 -1.516 -1.316", "F -2.713 -2.969 0.410", "O -0.197 2.331 -0.453", "P 0.134 1.533 0.851", "O 0.122 -0.002 0.450", "O -1.064 1.664 1.861", "O 1.400 2.008 1.456", "O -1.534 1.060 -2.232", "O 2.107 -0.770 -0.782", "O 3.721 0.994 0.391", "H -3.316 -0.683 1.530", "H 0.413 -1.934 1.694", "H -1.686 -2.184 -1.813", "H -0.750 1.839 -1.167", "H 0.991 -0.359 -0.108", "H -1.777 0.980 1.685", "H -1.415 0.109 -1.992", "H -1.129 1.159 -3.107", "H 2.828 -0.182 -0.412", "H 2.336 -1.678 -0.526", "H 2.949 1.458 0.797", "H 4.123 1.642 -0.208"], "intermediate 1": ["O -1.005 1.603 0.893", "Ge 0.192 1.607 -0.457", "O -0.335 1.097 -2.093", "O 1.934 1.901 -0.128", "F -0.115 3.390 -0.809", "O 0.506 -0.278 -0.103", "P 0.397 -1.227 1.085", "O -0.110 -2.623 0.681", "O -0.589 -0.606 2.137", "O 1.769 -1.497 1.746", "O -2.297 -0.822 -2.344", "O -2.311 -2.729 -0.477", "O 3.287 0.514 1.756", "H -1.284 2.497 1.151", "H -0.882 0.318 1.854", "H 2.143 2.845 -0.217", "H -0.585 1.873 -2.622", "H -1.576 -0.154 -2.250", "H 2.857 1.077 1.059", "H -2.319 -2.006 -1.168", "H -2.174 -1.206 -3.226", "H -3.040 -2.524 0.130", "H -1.061 -2.666 0.209", "H 2.428 -0.684 1.779", "H 4.170 0.301 1.414"], "saddle 2": ["O -0.312 1.735 1.245", "Ge 0.200 1.576 -0.449", "O 1.955 1.274 -0.343", "O 0.072 2.952 -1.548", "F -2.230 1.987 -0.579", "O -1.400 -1.603 -2.737", "P -1.404 -1.033 -1.256", "O -2.721 -0.269 -1.023", "O -1.168 -2.190 -0.347", "O -0.228 0.009 -1.216", "O 2.821 -1.272 0.080", "O 0.278 -0.322 2.967", "O 0.783 -2.202 1.308", "H -1.260 1.959 1.259", "H 2.449 1.995 0.080", "H -0.870 3.180 -1.646", "H -1.624 -0.957 -3.431", "H -2.580 0.820 -0.818", "H 2.562 -0.337 -0.115", "H 0.564 -1.476 2.006", "H 2.965 -1.688 -0.785", "H -0.504 -0.498 3.515", "H 0.033 0.444 2.393", "H 0.005 -2.216 0.645", "H 1.614 -1.870 0.795"], "the products' complex": ["O -0.559 0.829 -1.715", "Ge 1.189 0.581 -1.564", "O 2.195 1.865 -2.219", "O 1.618 -0.993 -2.215", "F 0.291 -2.647 -0.584", "O 1.634 0.658 0.185", "P 1.084 0.056 1.526", "O 2.148 0.441 2.625", "O -0.231 0.627 1.926", "O 1.133 -1.495 1.423", "O -1.414 2.424 0.205", "O -1.796 -1.384 -0.934", "O -2.529 -0.726 1.410", "H -1.424 -0.523 -1.302", "H 2.005 2.055 -3.153", "H 1.163 -1.713 -1.705", "H -0.899 1.519 -1.063", "H 3.050 0.103 2.484", "H 0.765 -1.982 0.579", "H -0.990 3.295 0.238", "H -0.985 1.896 0.919", "H -0.962 -1.986 -0.798", "H -2.145 -1.155 0.017", "H -1.709 -0.260 1.712", "H -2.634 -1.486 2.003"], "intermediate 2": ["O -2.568 -0.829 -1.163", "Ge -0.653 -1.338 -0.860", "O -1.315 -2.926 -0.416", "O -0.246 -0.713 -2.471", "F 1.084 -1.918 -0.644", "O -0.527 -0.192 0.538", "P -0.160 1.312 0.783", "O -1.245 2.277 0.474", "O 1.113 1.635 -0.084", "O 0.221 1.382 2.300", "O 2.936 -0.218 0.254", "O -3.001 1.659 -1.433", "O 2.264 -0.068 2.922", "H -3.183 -1.166 -0.490", "H -0.599 -3.530 -0.162", "H -2.344 1.995 -0.766", "H -2.692 1.983 -2.294", "H -1.025 -0.394 -2.954", "H 1.882 0.988 0.008", "H 2.415 -0.959 -0.129", "H 3.793 -0.211 -0.199", "H 2.913 0.411 3.461", "H -2.770 0.178 -1.297", "H 2.682 -0.172 2.035", "H 1.023 0.814 2.588"]}, "run_times": ["search by a learned potential (OrbMol-v2) plus a model of solvation (25 atoms): 718 s on 32 vCPUs (AMD EPYC).", "convergence of saddles, with the descents to their ends, by B3LYP-D4 in C-PCM water, in PySCF, 6 runs (25 atoms): 487 to 1,556 s each on 8 vCPUs (AMD EPYC, Intel Xeon).", "relaxation of the lowest candidates by B3LYP-D4 in C-PCM water, in PySCF, 7 runs (14 to 25 atoms): 100 to 820 s each on 8 vCPUs (AMD EPYC, Intel Xeon).", "vibrations by B3LYP-D4 in C-PCM water, in PySCF, 9 runs (14 to 25 atoms): 212 to 1,144 s each on 16 vCPUs (AMD EPYC, Intel Xeon).", "def2-TZVPD single points in PySCF, in four functionals in SMD water, and in ωB97M-V also in C-PCM and a vacuum, 12 runs (25 atoms): 495 to 835 s each on 8 vCPUs (AMD EPYC, Intel Xeon).", "search by a learned potential (OrbMol-v2) plus a model of solvation, 3 runs (2 to 8 atoms): 11 to 182 s each on 4 vCPUs (AMD EPYC).", "relaxation of the lowest candidates by B3LYP-D4 in C-PCM water, in PySCF, 4 runs (2 to 17 atoms): 12 to 276 s each on 4 vCPUs (AMD EPYC).", "vibrations by B3LYP-D4 in C-PCM water, in PySCF, 3 runs (2 to 8 atoms): 7 to 103 s each on 4 vCPUs (AMD EPYC).", "search by a learned potential (OrbMol-v2) plus a model of solvation, 2 runs (14 to 17 atoms): 131 to 428 s each on 16 vCPUs (AMD EPYC, Intel Xeon).", "def2-TZVPD single points in PySCF, in four functionals in SMD water, and in ωB97M-V also in C-PCM and a vacuum, 5 runs (2 to 17 atoms): 11 to 298 s each on 4 vCPUs (AMD EPYC)."]}